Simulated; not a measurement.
{"formula": "BaSr5In6", "space_group": "Cmmm", "property": "orbital make-up of the electronic states", "method": {"name": "r²SCAN, with Löwdin's projections of the states", "program": "our DFT code", "known_error": "In our tests on 61 crystals, our DFT code and VASP agreed within 0.05 eV on a centre and 1 point on a share nine times in ten, but another choice of orbitals often changes a share by 10 to 60% of itself, and typically moves a centre by 0.1 eV, or by 0.3 for an early metal's d and 0.7 for a metal's p."}, "notes": ["Our DFT code projects the states on free atoms' orbitals, made orthogonal by Löwdin's method, and our own script averages over energy, so counts and shares are approximate.", "A shell's centre is the mean energy of the middle 80% of its filled states, over all its element's atoms, and its marks are the means around their 10% and 90% points. Its count includes its share of the bonds, so a formally empty shell has one too.", "Energies are from the Fermi level, and states are counted down to −17 eV. A shell may have gaps between its marks, so its centre is a mean and needn't be a level. Weight in a distant band can pull a mark far out, and the centre too.", "Densities of states are of both spins, and are converged to about 5%, except beside narrow peaks and in dips. Those at the Fermi level are averaged over about 0.1 eV, so beside a steep edge they take in its tail.", "The rest of the states lies in shells that aren't named, such as most elements' outer s, or in no orbital, as between the atoms. Most metals' empty p shells aren't projected on, so their neighbours' counts and shares take in part of that weight.", "The empty d shells of Ba and Sr are projected on for the shares, and not for the counts.", "The d shells of Ba and Sr are wide enough to take in part of the neighbours' states, so their weight at the Fermi level can be too high.", "These states are calculated without spin–orbit coupling, which would split Ba 5p and In 5p."], "structure": {"cell": {"a": 5.797, "b": 17.417, "c": 8.145}, "sites": [["Ba", "2a", 0, 0, 0], ["Sr", "2d", 0, 0, 0.5], ["Sr", "4i", 0, 0.3329, 0], ["Sr", "4j", 0, 0.3356, 0.5], ["In", "4l", 0, 0.5, 0.2655], ["In", "8n", 0, 0.1703, 0.2628]], "relaxed_in": "r²SCAN", "starting_structure": "a calculated one from the Alexandria database"}, "values": {"filled_shells": {"Ba 5p": {"electrons_per_atom": 5.9, "centre_eV": -13.91, "lower_mark_eV": -14.1, "upper_mark_eV": -13.9}, "In 5s": {"electrons_per_atom": 1.6, "centre_eV": -5.13, "lower_mark_eV": -6.1, "upper_mark_eV": -3.1}, "In 5p": {"electrons_per_atom": 2.6, "centre_eV": -1.18, "lower_mark_eV": -3.4, "upper_mark_eV": -0.3}}, "states_at_the_fermi_level_per_eV_per_atom": 0.5, "mean_states_per_eV_per_atom_in_ranges_from_the_fermi_level": {"−1.5 to 0 eV": 0.77, "−0.3 to 0 eV": 0.54, "0 to 0.3 eV": 0.52, "0 to 1.5 eV": 0.54}, "shares_at_the_fermi_level_percent": {"In 5p": 54, "Sr 4d": 29, "Ba 5d": 8, "In 5s": 5, "the rest": 4}, "states_at_the_fermi_level_per_eV_per_atom_of_its_element": {"Ba 5d": 0.49, "Sr 4d": 0.35, "In 5s": 0.046, "In 5p": 0.54}}, "ground_state": {"method": "r²SCAN", "program": "our DFT code", "energy_above_hull_meV_per_atom": 31, "magnetic_order": "none"}, "notes_on_the_results": {"notes": ["Within 1.5 eV of the Fermi level the density of states, per eV and atom and averaged over about 0.1 eV, is highest (1.11) at −1.25 eV. It stays above half of that from −1.58 to −0.23 eV, which reaches beyond those 1.5 eV. Within 1.5 eV of the Fermi level it is lowest (0.49) at +0.40 eV."]}, "run_times": {"this_property": ["Our DFT code, r²SCAN single point with density of states, 2 runs (12 atoms, 245 k-points, 1,152-point k-mesh for the density of states): 60 to 67 s each on 16 vCPUs (AMD EPYC).", "Of these, the runs added for the analysis of the shells (methods run: r²SCAN) used 16 vCPU-minutes.", "Of these, the runs added for the analysis of the Fermi level (methods run: r²SCAN) used 18 vCPU-minutes.", "A calculation may also rest on runs that weren't added for it."]}}